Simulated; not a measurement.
{"formula": "IrAuZn2", "space_group": "P4/mmm", "property": "Bader charges", "method": {"name": "r²SCAN, with Bader's analysis of the density", "program": "our DFT code", "known_error": "In our tests on over 100 crystals, our DFT code's and VASP's mean charges of an element differed by 0.01 e in the median, and by about 0.3 e at most, in perchlorates, where our DFT code's match a calculation with all the electrons."}, "notes": ["A Bader charge is not an oxidation state: in a salt it's usually smaller, and in an alloy it also counts how the atoms share the space.", "Our own script averages the atoms' charges, and gives any maximum of the density on a bond between two like atoms of a non-metal or metalloid to those atoms.", "Electrons between the atoms, as in an electride, count as an atom's unless the density has a maximum there.", "The values leave out spin–orbit coupling."], "values": {"mean_charges_e": {"Ir": -0.65, "Au": -0.56, "Zn": 0.6}, "mean_basin_volumes_Å3": {"Ir": 18.6, "Au": 18.1, "Zn": 10.4}}, "structure": {"cell": {"a": 4.062, "c": 3.49}, "sites": [["Ir", "1a", 0, 0, 0], ["Au", "1c", 0.5, 0.5, 0], ["Zn", "2e", 0, 0.5, 0.5]], "relaxed_in": "r²SCAN", "starting_structure": "a calculated one from the Alexandria database"}, "ground_state": {"method": "r²SCAN", "program": "our DFT code", "energy_above_hull_meV_per_atom": 7, "magnetic_order": "none"}, "run_times": {"this_property": ["Our DFT code, r²SCAN single point with Bader charges (4 atoms, 3,718 k-points): 20 s on 4 vCPUs (AMD EPYC)."]}}